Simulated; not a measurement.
{"material": "amorphous Si₁₇Te₈₃", "nominal_atomic_percent": {"Si": 17.0, "Te": 83.0}, "how_its_cells_were_made": "A learned potential (a NEP) cooled 6 melts of about 100 atoms (starting temperature 1200 K) at 0.7 K/ps, under 0.3 GPa, and another, PET-MAD, annealed them. VASP, in r²SCAN+rVV10 without spin, then relaxed each glass's atoms and volume at 0 K. The melts were cooled under a load, which was chosen to bring six trial glasses near their measured densities. So fast a quench leaves more disorder than a real glass has, and the composition may really crystallise or unmix.", "cells": 6, "density": {"method": "The volume that VASP's r²SCAN+rVV10 gave after the learned potential's quench.", "known_error": "It was about 4% under the measured density in 32 chalcogenide glasses and films.", "g_per_cm3": 5.06}, "thermal_conductivity": {"method": "Calculated by the harmonic theory of Allen and Feldman, in r²SCAN+rVV10 without spin, by our plane-wave PAW DFT code. That relaxed each cell's atoms again at its volume, to 0.003 eV/Å, and found its force constants by perturbation theory, at 300 eV and Γ. They were interpolated to 4×4×4 wavevectors, with the long-ranged forces of the Born charges. Those forces are left out in cells 5 and 6, where the filled and empty levels at that k-point, which may be a defect's, lie within 0.5 eV, and the levels there are smeared by 0.05 eV. A mode's diffusivity sums its couplings to the others by the heat flux, and we gave that sum's delta function a Gaussian's standard deviation of 0.27 to 0.29 meV, which is four spacings of the lower half of the modes. The modes have Bose–Einstein statistics, and the structure is frozen at every temperature. Anharmonicity, the long free paths of sound waves, any electrons' heat and a film's interfaces are left out.", "known_error": "It usually reads low, and it failed its check on changes. For about 35 chalcogenide glasses and films at room temperature, it gave a median of about 0.75 of the measured value, and 0.6 to 1.15 for eight in ten. Most bulk selenides read about 0.7, as did Ge₂Sb₂Te₅, the best-measured film, while one laboratory's films and two Te-rich glasses mostly read high. It followed the changes among bulk Ge–Ga–Se glasses, but among like tellurides it did worse than assuming none. Other temperatures are unchecked, and many such glasses soften or crystallise below 600 K.", "numerical_tests": "In tests on about ten chalcogenide cells, another k-point moved the value at 300 K by up to 4%, and the recommended 500 eV by about 1% at most. Leaving out the Born charges' forces lowered it by 2 to 6%. VASP's force constants, with our own sum, gave 7% more in one cell. Twice the atoms moved GeSe₂'s by −1 ± 3%.", "cautions": ["Some of these results are doubtful; see the notes after them."], "at_300_k_w_per_m_k": 0.116, "its_standard_error_over_the_cells": 0.002, "by_cell_at_300_k_w_per_m_k": {"1": 0.117, "2": 0.112, "3": 0.123, "4": 0.113, "5": 0.115, "6": 0.116}, "thermal_diffusivity_at_300_k_mm2_per_s": 0.107, "by_temperature_w_per_m_k": {"100 K": 0.109, "150 K": 0.113, "200 K": 0.115, "250 K": 0.116, "300 K": 0.116, "400 K": 0.117, "500 K": 0.117, "600 K": 0.117}, "notes_on_the_results": {"cautions": ["In cells 1, 2 and 5, some interpolated modes away from Γ are imaginary, and are left out."]}}, "minimum_thermal_conductivity": {"method": "Cahill and Pohl's formula, for comparison, with the speeds of sound from Voigt's averages of VASP's r²SCAN+rVV10 elastic constants. For those a learned potential proposed how the ions follow a strain.", "known_error": "It reads high. For about 35 chalcogenides, the value at 300 K was a median 1.3 times the measured one, and 1.1 to 2.1 for eight in ten. Such cells' Young's moduli average about 14% under the measured ones, so the speeds are probably a little low.", "longitudinal_and_transverse_speeds_km_per_s": [2.11, 1.13], "at_300_k_w_per_m_k": 0.22, "at_high_temperature_w_per_m_k": 0.22}, "thermodynamics": {"method": "Our harmonic sums over the same r²SCAN+rVV10 modes of our DFT code, at constant volume.", "known_error": "They weren't checked against measurements. They leave out anharmonicity, expansion, the glass transition and the configurational entropy.", "heat_capacity_j_per_g_k": {"100 K": 0.17, "150 K": 0.192, "200 K": 0.204, "250 K": 0.21, "300 K": 0.214, "400 K": 0.219, "500 K": 0.221, "600 K": 0.222}, "vibrational_entropy_at_300_k_j_per_k_and_mole_of_atoms": 46.6, "zero_point_energy_mev_per_atom": 23.6}, "vibrations": {"method": "Our sums over the same harmonic r²SCAN+rVV10 modes and Allen–Feldman diffusivities of our DFT code, with the cells pooled. A participation ratio is 1 where all atoms share a mode's energy equally.", "known_error": "They weren't checked against measurements. In four cells of various glasses, VASP's wavenumbers agreed within about 5 cm⁻¹ (root mean square). So small a cell describes the lowest band poorly, and overstates a localised mode's participation ratio.", "columns": ["per cent of the modes", "their mean diffusivity in mm²/s", "per cent of the conductivity at 300 K", "their mean participation ratio at Γ", "per cent of the infrared intensity at Γ, by the Born charges of cells 1, 2, 3 and 4"], "by_wavenumber_per_cm": {"0 to 50": [24.2, 0.249, 59.1, 0.41, 6.2], "50 to 100": [33.8, 0.105, 34.4, 0.38, 15.0], "100 to 150": [14.9, 0.025, 3.6, 0.15, 15.7], "150 to 200": [10.0, 0.011, 1.0, 0.07, 3.8], "200 to 250": [0.3, 0.0, 0.0, 0.04, 0.3], "250 to 300": [0.5, 0.002, 0.0, 0.02, 1.6], "300 to 350": [8.6, 0.014, 1.0, 0.05, 35.4], "350 to 400": [7.1, 0.016, 0.9, 0.05, 21.6], "400 to 450": [0.2, 0.002, 0.0, 0.04, 0.5], "450 to 500": [0.3, 0.0, 0.0, 0.02, 0.1]}}, "dielectric_response": {"method": "Perturbation theory in r²SCAN+rVV10 by our DFT code, on one shifted k-point, with the ions' part from the harmonic modes at Γ. One soft mode can dominate that part in a cell, so these are medians over cells 1, 2, 3 and 4.", "known_error": "These weren't checked against measurements, and defect levels in a quenched cell's gap can inflate them. In 99 chalcogenide cells the electronic constant was a median 6% above that of a method in VASP, and the static one 9%. In cells 1, 2, 3 and 4, the program warned that the k-points may be too few for this response.", "electronic_dielectric_constant": 14.0, "static_dielectric_constant": 25.9, "mean_born_charges_e": {"Si": 2.0, "Te": -0.41}}, "run_times": ["r²SCAN+rVV10 relaxation, perturbation theory with a field and Allen–Feldman sums in our DFT code, 4 runs (100 atoms): 3,041 to 3,750 s each on 16 vCPUs (AMD EPYC, Intel Xeon).", "r²SCAN+rVV10 relaxation, perturbation theory and Allen–Feldman sums in our DFT code, 2 runs (100 atoms): 2,965 to 3,090 s each on 16 vCPUs (AMD EPYC)."]}